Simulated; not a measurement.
{"material": "amorphous La₀.₅Si₀.₅O₁.₅N₀.₁₇ on Si", "family": "amorphous insulators on silicon, germanium and other cubic channels", "design": {"channel": "Si", "host": "La", "guest": "Si", "share": 0.5, "nitrogen": 0.1}, "what": "one periodic stack of amorphous La₀.₅Si₀.₅O₁.₅N₀.₁₇ and Si(001), with two interfaces", "formula": "La21N9O76Si109", "method": "A stack is periodic, with two abrupt interfaces on Si(001), and has no native oxide, interlayer, hydrogen or fixed charge. The insulator has just enough extra anions to take the electrons of the faces' cut bonds. The insulator was melted and quenched between the faces by the learned potential PET-MAD, with every mass set to 25 u, under restraints that keep the channel whole, its back bonds free of anions, the anions apart and the film unpolarised. Then r²SCAN relaxed it for up to about eight steps at one k-point, with the channel's inner planes held, and lined up the two sides by the potentials at their atoms. The insulator's edges are medians over 6 cells of the glass alone, which PET-MAD quenched and r²SCAN relaxed. They are from PBE0 with 1/ε∞ of exact exchange, in one snapshot of PET-MAD's zero-point and 300 K vibrations. The channel's edges are HSE06's at r²SCAN's lattice, with the valence edge raised as spin–orbit coupling raises r²SCAN's. The code is our DFT code, but for the channel's lattice and spin–orbit shift and the glass's ε∞, which are VASP's.", "check_against_measurements": {"summary": "This method failed its check, against internal photoemission from one group on 12 channels and photoemission from seven groups on silicon. Between channels, a change in the insulator's conduction edge over the channel's valence edge was 0.68 eV off (root mean square), where 0.5 was allowed and predicting no change gives 0.70. A change of insulator was 0.69 eV off for electrons, against 0.64, and 0.87 for holes, against 0.92. Without silica, both were about twice as far off as predicting no change. Against internal photoemission, the conduction edges of insulators other than silica lay 0.5 eV too low on silicon, on average, and 0.5 eV too high on germanium. Barriers for holes were 0.7 eV too high on average, and Al₂O₃'s and HfO₂'s on silicon 0.9 to 2.3 eV too high. Nine of the alloy channels weren't compared, SiGe among them. The channel's gap, which the barrier for electrons subtracts, is unchecked, as are the density, the permittivity and the bonds.", "properties": {}}, "caveats": ["The potential feels no long-range field, and it sets where the ions near the interface end up, and so the interface's dipole. Melting eight pairs again in r²SCAN moved their mean barriers by up to 0.7 eV, and the standard errors leave that out.", "A stack has a gap if r²SCAN gives it over 0.3 eV at its one k-point. The others are averaged in, and the mean is unsound if they are the majority.", "By our own rule, a cell is partly crystallised if its cations' strongest Bragg peak is over half a perfect crystal's. Glassy ones have 0.15 to 0.4 of it, and some lie between.", "The hybrid's gaps of these glasses can miss those of real films by about 2 eV either way. Silica's is 9.9 eV against a measured 8.9 (Afanas'ev and Stesmans, 2000)."], "against_photoemission": "This very pair wasn't compared. In the check's AlLaO₃ on Si, the insulator's conduction edge over the channel's valence edge is within 0.1 eV of one group's measured value, and the barrier for holes is 0.36 eV above what follows from that group's gap of the insulator. In the check's Si₀.₆Hf₀.₄O₂ on Si, the insulator's conduction edge over the channel's valence edge is 0.28 eV above one group's measured value, and the barrier for holes is 1.22 eV above one group's measured value. In the check's LaLuO₃ on Si, the insulator's conduction edge over the channel's valence edge is 0.12 eV below one group's measured value, and the barrier for holes is 0.21 eV above what follows from that group's gap of the insulator. In the check's LaScO₃ on Si, the insulator's conduction edge over the channel's valence edge is 0.18 eV below one group's measured value, and the barrier for holes is within 0.1 eV of what follows from that group's gap of the insulator. In the check's SiO₂ on Si, the insulator's conduction edge over the channel's valence edge is 0.11 eV below the median of 3 series of measurements (whose values span 0.2 eV), and the barrier for holes is 1.13 eV above the median of 5 series of measurements (whose values span 0.5 eV). Nitrogen moves the valence edge, and this design may miss by another amount.", "this_stack": {"electron_barrier_ev": 2.49, "hole_barrier_ev": 2.118, "r2scan_gap_at_one_k_point_ev": 1.011}, "mean_of_all_stacks": {"electron_barrier_ev": 2.485, "hole_barrier_ev": 2.115, "percent_with_a_gap": 70.0}, "partly_crystallised": false, "strongest_bragg_peak_of_the_cations": 0.178, "mean_atom_of_the_channel_faces": {"bonds_to_insulator_anions": 1.938, "bonds_to_insulator_cations": 0.0, "bonds_along_the_face": 0.0, "share_with_under_four_bonds": 0.062}, "largest_force_left_ev_angstrom": 0.084, "quench_ps": 13.8, "structure_from_learned_potential": {"lattice_angstrom": [[10.88, 0.0, 0.0], [0.0, 10.88, 0.0], [0.0, 0.0, 31.857]], "sites_fractional": [["Si", 0.0198, 0.0241, 0.426], ["Si", 0.2365, 0.2144, 0.4261], ["Si", 0.9781, 0.4689, 0.4242], ["Si", 0.2598, 0.7767, 0.4288], ["Si", 0.4849, 0.9673, 0.4262], ["Si", 0.7684, 0.2796, 0.4284], ["Si", 0.5146, 0.5273, 0.4278], ["Si", 0.7345, 0.7127, 0.4234], ["Si", 0.1241, 0.3601, 0.3851], ["Si", 0.3801, 0.1147, 0.384], ["Si", 0.1196, 0.8756, 0.3838], ["Si", 0.3676, 0.6289, 0.3868], ["Si", 0.622, 0.3797, 0.3858], ["Si", 0.8726, 0.1316, 0.3863], ["Si", 0.6283, 0.8645, 0.3844], ["Si", 0.8714, 0.6073, 0.3807], ["Si", 0.9983, 0.2461, 0.3407], ["Si", 0.2488, 0.9971, 0.3409], ["Si", 0.996, 0.7458, 0.3422], ["Si", 0.2471, 0.4966, 0.3439], ["Si", 0.5, 0.2494, 0.343], ["Si", 0.75, 0.9997, 0.3434], ["Si", 0.496, 0.7474, 0.3416], ["Si", 0.743, 0.4938, 0.3391], ["Si", 0.125, 0.125, 0.2988], ["Si", 0.375, 0.375, 0.2988], ["Si", 0.125, 0.625, 0.2988], ["Si", 0.375, 0.875, 0.2988], ["Si", 0.625, 0.125, 0.2988], ["Si", 0.875, 0.375, 0.2988], ["Si", 0.625, 0.625, 0.2988], ["Si", 0.875, 0.875, 0.2988], ["Si", 0.0, 0.0, 0.2561], ["Si", 0.25, 0.25, 0.2561], ["Si", 0.0, 0.5, 0.2561], ["Si", 0.25, 0.75, 0.2561], ["Si", 0.5, 0.0, 0.2561], ["Si", 0.75, 0.25, 0.2561], ["Si", 0.5, 0.5, 0.2561], ["Si", 0.75, 0.75, 0.2561], ["Si", 0.125, 0.375, 0.2134], ["Si", 0.375, 0.125, 0.2134], ["Si", 0.125, 0.875, 0.2134], ["Si", 0.375, 0.625, 0.2134], ["Si", 0.625, 0.375, 0.2134], ["Si", 0.875, 0.125, 0.2134], ["Si", 0.625, 0.875, 0.2134], ["Si", 0.875, 0.625, 0.2134], ["Si", 0.0, 0.25, 0.1708], ["Si", 0.25, 0.0, 0.1708], ["Si", 0.0, 0.75, 0.1708], ["Si", 0.25, 0.5, 0.1708], ["Si", 0.5, 0.25, 0.1708], ["Si", 0.75, 0.0, 0.1708], ["Si", 0.5, 0.75, 0.1708], ["Si", 0.75, 0.5, 0.1708], ["Si", 0.125, 0.125, 0.1281], ["Si", 0.375, 0.375, 0.1281], ["Si", 0.125, 0.625, 0.1281], ["Si", 0.375, 0.875, 0.1281], ["Si", 0.625, 0.125, 0.1281], ["Si", 0.875, 0.375, 0.1281], ["Si", 0.625, 0.625, 0.1281], ["Si", 0.875, 0.875, 0.1281], ["Si", 0.9994, 0.0033, 0.085], ["Si", 0.2441, 0.2549, 0.0869], ["Si", 0.0012, 0.4992, 0.085], ["Si", 0.2562, 0.745, 0.0831], ["Si", 0.5008, 0.9994, 0.0858], ["Si", 0.7486, 0.2519, 0.081], ["Si", 0.5034, 0.4963, 0.0831], ["Si", 0.7483, 0.7548, 0.0878], ["Si", 0.1306, 0.3812, 0.0408], ["Si", 0.3622, 0.1209, 0.0474], ["Si", 0.128, 0.8755, 0.0427], ["Si", 0.391, 0.6276, 0.038], ["Si", 0.6186, 0.3713, 0.0344], ["Si", 0.8795, 0.1264, 0.0387], ["Si", 0.6398, 0.8877, 0.0442], ["Si", 0.8609, 0.6173, 0.0466], ["Si", 0.0228, 0.2407, 0.9979], ["Si", 0.2216, 0.0271, 0.0007], ["Si", 0.9576, 0.7806, 0.0157], ["Si", 0.2868, 0.4728, 0.9985], ["Si", 0.464, 0.238, 0.9984], ["Si", 0.7825, 0.9784, 0.9946], ["Si", 0.5406, 0.7541, 0.9997], ["Si", 0.7199, 0.5383, 0.9956], ["Si", 0.6149, 0.9803, 0.516], ["O", 0.8615, 0.1695, 0.8039], ["Si", 0.2935, 0.5578, 0.9094], ["O", 0.7946, 0.5113, 0.7286], ["Si", 0.8821, 0.1619, 0.6743], ["O", 0.6827, 0.7726, 0.7433], ["O", 0.8978, 0.8758, 0.7329], ["O", 0.5216, 0.7365, 0.8202], ["O", 0.961, 0.4861, 0.8935], ["O", 0.6665, 0.2488, 0.7583], ["O", 0.9894, 0.2982, 0.9507], ["O", 0.9636, 0.9682, 0.4708], ["La", 0.1244, 0.938, 0.7343], ["O", 0.7089, 0.0069, 0.7719], ["O", 0.2752, 0.0859, 0.5481], ["Si", 0.4365, 0.9901, 0.9434], ["Si", 0.8802, 0.8615, 0.4951], ["La", 0.8542, 0.6807, 0.9185], ["O", 0.248, 0.7733, 0.7101], ["La", 0.5745, 0.3773, 0.8912], ["N", 0.8234, 0.2983, 0.6616], ["O", 0.3755, 0.6002, 0.6415], ["O", 0.7005, 0.6176, 0.8744], ["O", 0.5269, 0.4508, 0.8259], ["O", 0.3327, 0.1195, 0.6285], ["La", 0.2046, 0.2878, 0.731], ["O", 0.1827, 0.4325, 0.6716], ["La", 0.387, 0.7247, 0.7642], ["O", 0.9862, 0.9977, 0.8374], ["O", 0.2872, 0.9875, 0.9556], ["O", 0.637, 0.1131, 0.5396], ["N", 0.9642, 0.7998, 0.533], ["Si", 0.9066, 0.8665, 0.8464], ["La", 0.1656, 0.9291, 0.5229], ["O", 0.0957, 0.1276, 0.7748], ["O", 0.1485, 0.5016, 0.5819], ["Si", 0.2222, 0.1268, 0.593], ["N", 0.0311, 0.3575, 0.5233], ["O", 0.523, 0.6636, 0.5766], ["O", 0.0419, 0.1289, 0.6744], ["La", 0.9866, 0.4178, 0.6361], ["O", 0.6167, 0.1772, 0.8586], ["O", 0.7235, 0.048, 0.9554], ["O", 0.7899, 0.3122, 0.9039], ["La", 0.643, 0.3776, 0.702], ["O", 0.2436, 0.862, 0.7935], ["N", 0.8796, 0.8606, 0.9805], ["Si", 0.1495, 0.3681, 0.5547], ["O", 0.2969, 0.0864, 0.7106], ["O", 0.4875, 0.8597, 0.9645], ["O", 0.9258, 0.5876, 0.7895], ["La", 0.0854, 0.6154, 0.5181], ["O", 0.3024, 0.5378, 0.7919], ["La", 0.1664, 0.6769, 0.6587], ["O", 0.6839, 0.2113, 0.465], ["O", 0.4803, 0.1288, 0.9607], ["Si", 0.94, 0.5228, 0.7434], ["O", 0.3665, 0.3476, 0.9807], ["Si", 0.8892, 0.3951, 0.5085], ["Si", 0.4471, 0.7989, 0.5738], ["La", 0.3329, 0.3937, 0.6251], ["O", 0.23, 0.5365, 0.9564], ["O", 0.4405, 0.5376, 0.913], ["O", 0.3217, 0.2618, 0.4653], ["O", 0.0512, 0.8748, 0.6611], ["Si", 0.0139, 0.0068, 0.641], ["O", 0.2842, 0.6989, 0.8929], ["La", 0.6557, 0.0044, 0.6211], ["O", 0.5322, 0.0719, 0.674], ["O", 0.4527, 0.9639, 0.8941], ["O", 0.0629, 0.5534, 0.453], ["O", 0.3969, 0.2652, 0.8807], ["La", 0.6876, 0.6063, 0.7998], ["O", 0.8222, 0.7682, 0.4603], ["La", 0.0742, 0.4822, 0.8297], ["O", 0.2409, 0.0826, 0.8598], ["Si", 0.8901, 0.3974, 0.9273], ["O", 0.5163, 0.3053, 0.5186], ["O", 0.5428, 0.9986, 0.4731], ["O", 0.0474, 0.2496, 0.847], ["Si", 0.7677, 0.1448, 0.764], ["O", 0.413, 0.2823, 0.6825], ["O", 0.3695, 0.3089, 0.7803], ["La", 0.7832, 0.6812, 0.5688], ["O", 0.3708, 0.8769, 0.4387], ["La", 0.2074, 0.2405, 0.9031], ["O", 0.4398, 0.4745, 0.4691], ["O", 0.2231, 0.4573, 0.8807], ["La", 0.8142, 0.7209, 0.6803], ["N", 0.6379, 0.6578, 0.9738], ["O", 0.8688, 0.5383, 0.5219], ["O", 0.7684, 0.3216, 0.5306], ["La", 0.5239, 0.7333, 0.8914], ["O", 0.5381, 0.8995, 0.5506], ["N", 0.8725, 0.377, 0.4532], ["Si", 0.7764, 0.8751, 0.7618], ["O", 0.6172, 0.6033, 0.6549], ["O", 0.136, 0.1099, 0.4445], ["La", 0.4376, 0.1303, 0.8299], ["La", 0.2037, 0.8799, 0.8623], ["O", 0.7326, 0.8169, 0.6212], ["O", 0.7501, 0.9204, 0.5143], ["Si", 0.5054, 0.6647, 0.6305], ["Si", 0.3975, 0.131, 0.6761], ["O", 0.8533, 0.1275, 0.7232], ["O", 0.2921, 0.3925, 0.5325], ["N", 0.8619, 0.0428, 0.6383], ["N", 0.8242, 0.4939, 0.9605], ["O", 0.028, 0.4044, 0.7538], ["Si", 0.0073, 0.1414, 0.8148], ["O", 0.9043, 0.6089, 0.6207], ["O", 0.1096, 0.0235, 0.6008], ["O", 0.3091, 0.7995, 0.5586], ["O", 0.4697, 0.8172, 0.6257], ["O", 0.5075, 0.5108, 0.7499], ["Si", 0.6523, 0.2441, 0.5135], ["Si", 0.3908, 0.3571, 0.4961], ["O", 0.0002, 0.6025, 0.7044], ["O", 0.1993, 0.761, 0.4749], ["O", 0.128, 0.1363, 0.9823], ["O", 0.8114, 0.8861, 0.8843], ["N", 0.1666, 0.2701, 0.595], ["Si", 0.4244, 0.4472, 0.7883], ["La", 0.7791, 0.1053, 0.889], ["O", 0.6239, 0.624, 0.4435], ["O", 0.821, 0.8221, 0.8077], ["O", 0.0063, 0.7657, 0.861]]}, "structure_after_r2scan": {"lattice_angstrom": [[10.88, 0.0, 0.0], [0.0, 10.88, 0.0], [0.0, 0.0, 31.857]], "sites_fractional": [["Si", 0.0197, 0.0282, 0.4254], ["Si", 0.2378, 0.2151, 0.4251], ["Si", 0.9807, 0.4706, 0.4248], ["Si", 0.2597, 0.7805, 0.4289], ["Si", 0.4852, 0.9687, 0.4262], ["Si", 0.7691, 0.2838, 0.4284], ["Si", 0.5167, 0.5316, 0.4267], ["Si", 0.7359, 0.716, 0.423], ["Si", 0.125, 0.3619, 0.3852], ["Si", 0.3816, 0.1154, 0.3837], ["Si", 0.1193, 0.8777, 0.384], ["Si", 0.3674, 0.6318, 0.3868], ["Si", 0.6229, 0.3821, 0.3856], ["Si", 0.8727, 0.1355, 0.3862], ["Si", 0.6293, 0.8671, 0.3844], ["Si", 0.8739, 0.6093, 0.3813], ["Si", 0.9997, 0.2481, 0.3404], ["Si", 0.2493, 0.9977, 0.3407], ["Si", 0.9968, 0.7471, 0.3419], ["Si", 0.2483, 0.4977, 0.3436], ["Si", 0.501, 0.2506, 0.3426], ["Si", 0.7511, 0.0012, 0.3431], ["Si", 0.4969, 0.7489, 0.3415], ["Si", 0.7453, 0.4962, 0.3392], ["Si", 0.125, 0.125, 0.2988], ["Si", 0.375, 0.375, 0.2988], ["Si", 0.125, 0.625, 0.2988], ["Si", 0.375, 0.875, 0.2988], ["Si", 0.625, 0.125, 0.2988], ["Si", 0.875, 0.375, 0.2988], ["Si", 0.625, 0.625, 0.2988], ["Si", 0.875, 0.875, 0.2988], ["Si", 0.0, 0.0, 0.2561], ["Si", 0.25, 0.25, 0.2561], ["Si", 0.0, 0.5, 0.2561], ["Si", 0.25, 0.75, 0.2561], ["Si", 0.5, 0.0, 0.2561], ["Si", 0.75, 0.25, 0.2561], ["Si", 0.5, 0.5, 0.2561], ["Si", 0.75, 0.75, 0.2561], ["Si", 0.125, 0.375, 0.2134], ["Si", 0.375, 0.125, 0.2134], ["Si", 0.125, 0.875, 0.2134], ["Si", 0.375, 0.625, 0.2134], ["Si", 0.625, 0.375, 0.2134], ["Si", 0.875, 0.125, 0.2134], ["Si", 0.625, 0.875, 0.2134], ["Si", 0.875, 0.625, 0.2134], ["Si", 0.0, 0.25, 0.1708], ["Si", 0.25, 0.0, 0.1708], ["Si", 0.0, 0.75, 0.1708], ["Si", 0.25, 0.5, 0.1708], ["Si", 0.5, 0.25, 0.1708], ["Si", 0.75, 0.0, 0.1708], ["Si", 0.5, 0.75, 0.1708], ["Si", 0.75, 0.5, 0.1708], ["Si", 0.125, 0.125, 0.1281], ["Si", 0.375, 0.375, 0.1281], ["Si", 0.125, 0.625, 0.1281], ["Si", 0.375, 0.875, 0.1281], ["Si", 0.625, 0.125, 0.1281], ["Si", 0.875, 0.375, 0.1281], ["Si", 0.625, 0.625, 0.1281], ["Si", 0.875, 0.875, 0.1281], ["Si", 0.999, 0.0038, 0.0851], ["Si", 0.2442, 0.2549, 0.0874], ["Si", 0.0007, 0.4995, 0.0854], ["Si", 0.2557, 0.7458, 0.0836], ["Si", 0.5017, 0.9985, 0.0864], ["Si", 0.7483, 0.2518, 0.0817], ["Si", 0.5017, 0.4975, 0.0837], ["Si", 0.7511, 0.7529, 0.0875], ["Si", 0.1302, 0.3818, 0.0417], ["Si", 0.3631, 0.1202, 0.0486], ["Si", 0.129, 0.8767, 0.0428], ["Si", 0.3902, 0.6303, 0.0387], ["Si", 0.6168, 0.3711, 0.0358], ["Si", 0.8777, 0.1259, 0.0391], ["Si", 0.6406, 0.8871, 0.0453], ["Si", 0.8619, 0.6135, 0.0451], ["Si", 0.0229, 0.2402, 0.0], ["Si", 0.2241, 0.0297, 0.0013], ["Si", 0.9575, 0.781, 0.016], ["Si", 0.2859, 0.475, 1.0], ["Si", 0.4621, 0.2408, 0.0004], ["Si", 0.7803, 0.977, 0.9955], ["Si", 0.5403, 0.7556, 0.0009], ["Si", 0.7137, 0.5354, 0.9959], ["Si", 0.6129, 0.9857, 0.5163], ["O", 0.8561, 0.1751, 0.8056], ["Si", 0.2937, 0.5645, 0.9111], ["O", 0.7858, 0.5118, 0.7312], ["Si", 0.8769, 0.1685, 0.6755], ["O", 0.6798, 0.7744, 0.7457], ["O", 0.8903, 0.8798, 0.7301], ["O", 0.5175, 0.7388, 0.8213], ["O", 0.9578, 0.4832, 0.8961], ["O", 0.6593, 0.2484, 0.7594], ["O", 0.9875, 0.2994, 0.9535], ["O", 0.9594, 0.9762, 0.4702], ["La", 0.1203, 0.9385, 0.7351], ["O", 0.7091, 0.0087, 0.773], ["O", 0.2767, 0.0918, 0.5485], ["Si", 0.4415, 0.9951, 0.9451], ["Si", 0.8782, 0.8686, 0.4947], ["La", 0.847, 0.6738, 0.9192], ["O", 0.2357, 0.7696, 0.7126], ["La", 0.5786, 0.387, 0.8911], ["N", 0.8167, 0.3046, 0.6626], ["O", 0.3651, 0.6098, 0.6424], ["O", 0.6928, 0.6091, 0.8747], ["O", 0.5172, 0.4514, 0.8256], ["O", 0.3293, 0.1298, 0.629], ["La", 0.1886, 0.2873, 0.73], ["O", 0.1653, 0.4336, 0.6706], ["La", 0.3798, 0.7278, 0.7649], ["O", 0.976, 0.006, 0.8433], ["O", 0.2913, 0.9928, 0.9564], ["O", 0.637, 0.1187, 0.5394], ["N", 0.9628, 0.8091, 0.533], ["Si", 0.9029, 0.8687, 0.8489], ["La", 0.1633, 0.9398, 0.5224], ["O", 0.0877, 0.1247, 0.7773], ["O", 0.1554, 0.5122, 0.5811], ["Si", 0.2217, 0.1355, 0.5927], ["N", 0.0221, 0.3721, 0.5276], ["O", 0.5141, 0.6701, 0.577], ["O", 0.0382, 0.141, 0.675], ["La", 0.9762, 0.4082, 0.6289], ["O", 0.6079, 0.1889, 0.8567], ["O", 0.7166, 0.0427, 0.9564], ["O", 0.7933, 0.2995, 0.9034], ["La", 0.634, 0.3766, 0.7041], ["O", 0.2422, 0.8675, 0.7953], ["N", 0.8761, 0.8586, 0.9816], ["Si", 0.1521, 0.3793, 0.5536], ["O", 0.2908, 0.0879, 0.7108], ["O", 0.4873, 0.8633, 0.9668], ["O", 0.9159, 0.584, 0.7929], ["La", 0.0816, 0.6243, 0.5184], ["O", 0.294, 0.5446, 0.7936], ["La", 0.1504, 0.6759, 0.6603], ["O", 0.6845, 0.2152, 0.4649], ["O", 0.4831, 0.1349, 0.9625], ["Si", 0.9315, 0.5245, 0.7459], ["O", 0.3644, 0.3493, 0.9826], ["Si", 0.8836, 0.4054, 0.5087], ["Si", 0.4426, 0.8074, 0.5742], ["La", 0.3255, 0.4012, 0.6275], ["O", 0.2299, 0.5397, 0.958], ["O", 0.4403, 0.5421, 0.9148], ["O", 0.3235, 0.2652, 0.4637], ["O", 0.0553, 0.8865, 0.661], ["Si", 0.0127, 0.0172, 0.6415], ["O", 0.2861, 0.7077, 0.8964], ["La", 0.6539, 0.0096, 0.6225], ["O", 0.5277, 0.0798, 0.6745], ["O", 0.4649, 0.9712, 0.8962], ["O", 0.0661, 0.5529, 0.4542], ["O", 0.3929, 0.2768, 0.8842], ["La", 0.6802, 0.6063, 0.8001], ["O", 0.8226, 0.7741, 0.4598], ["La", 0.0706, 0.481, 0.831], ["O", 0.24, 0.0863, 0.8647], ["Si", 0.8857, 0.39, 0.9279], ["O", 0.5138, 0.3087, 0.5177], ["O", 0.5418, 0.0033, 0.473], ["O", 0.0474, 0.2545, 0.8481], ["Si", 0.7642, 0.148, 0.7655], ["O", 0.4054, 0.2874, 0.6845], ["O", 0.3533, 0.3147, 0.7809], ["La", 0.7845, 0.694, 0.5694], ["O", 0.3713, 0.8793, 0.4392], ["La", 0.2055, 0.2493, 0.9062], ["O", 0.4423, 0.4789, 0.468], ["O", 0.2205, 0.4677, 0.882], ["La", 0.8039, 0.7157, 0.6821], ["N", 0.6353, 0.658, 0.9752], ["O", 0.8589, 0.5487, 0.5207], ["O", 0.7637, 0.3295, 0.5305], ["La", 0.5228, 0.7391, 0.8917], ["O", 0.5374, 0.9062, 0.5514], ["N", 0.8727, 0.3812, 0.4535], ["Si", 0.7764, 0.8775, 0.7621], ["O", 0.6074, 0.6089, 0.6552], ["O", 0.1365, 0.1127, 0.4446], ["La", 0.4247, 0.1471, 0.8307], ["La", 0.2006, 0.8841, 0.864], ["O", 0.7305, 0.8216, 0.623], ["O", 0.7469, 0.9231, 0.5142], ["Si", 0.496, 0.6716, 0.6308], ["Si", 0.3918, 0.1364, 0.6771], ["O", 0.8508, 0.1353, 0.7246], ["O", 0.2885, 0.401, 0.5288], ["N", 0.8605, 0.0515, 0.639], ["N", 0.8052, 0.483, 0.9585], ["O", 0.0208, 0.4063, 0.755], ["Si", 0.0009, 0.1452, 0.8175], ["O", 0.9047, 0.6107, 0.6209], ["O", 0.1059, 0.0372, 0.6006], ["O", 0.3054, 0.8111, 0.5583], ["O", 0.4653, 0.8252, 0.6262], ["O", 0.4966, 0.5132, 0.7501], ["Si", 0.6502, 0.249, 0.513], ["Si", 0.3906, 0.3622, 0.4944], ["O", 0.9897, 0.6116, 0.7089], ["O", 0.198, 0.7668, 0.4748], ["O", 0.1286, 0.1376, 0.9837], ["O", 0.7975, 0.877, 0.8843], ["N", 0.1686, 0.2796, 0.5933], ["Si", 0.4131, 0.4515, 0.7886], ["La", 0.7568, 0.0967, 0.8884], ["O", 0.6255, 0.6277, 0.4432], ["O", 0.8313, 0.8268, 0.8069], ["O", 0.0048, 0.7716, 0.8646]]}, "definitions": "The barrier for holes is the channel's valence edge less the insulator's, and that for electrons is the insulator's conduction edge less the channel's. By our own rule, the glass's valence edge passes over one filled level for every 20 anions, which in oxides usually puts it 0.2 to 0.7 eV under the highest, and with nitrogen can put it further. Its conduction edge passes over up to as many empty levels that are spread over fewer than ten atoms.", "run_times": ["r²SCAN and HSE06 on the channel's crystal in our DFT code (8 atoms): 26 s on 16 vCPUs (Intel Xeon).", "melt, quench and vibrations of the glass with PET-MAD, 6 runs (101 atoms): 1,865 to 2,825 s each on 4 vCPUs (AMD EPYC).", "r²SCAN relaxation of the glass in our DFT code, 6 runs (101 atoms): 283 to 578 s each on 16 vCPUs (AMD EPYC, Intel Xeon).", "levels of the glass in our DFT code, once with HSE06 and twice with dielectric-dependent PBE0, 6 runs (101 atoms): 199 to 437 s each on 16 vCPUs (AMD EPYC, Intel Xeon).", "melt and quench of the insulator on the channel with PET-MAD, 10 runs (215 atoms): 561 to 1,284 s each on 16 vCPUs (AMD EPYC, Intel Xeon).", "r²SCAN relaxation of the stack in our DFT code, 10 runs (215 atoms): 144 to 646 s each on 16 vCPUs (AMD EPYC, Intel Xeon)."]}